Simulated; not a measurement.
{"material": "YB₂ on AlGaN₂(0001)", "family": "contacts to nitride semiconductors", "design": {"semiconductor": "AlGaN2", "face": "(0001)", "contact": "YB2"}, "name": "YB₂ on AlGaN₂(0001)", "semiconductor": "AlGaN2", "semiconductor_face": "(0001)", "contact": "YB2", "contact_structure": "relaxed from COD 1510853", "contact_space_group": "P6/mmm", "spin": "none, so any magnetic order is left out", "terminating_element": null, "segregated_element": null, "method": "Periodic cells of alternating semiconductor and contact, each with two interfaces and its own orientation of the contact, which takes the strain. The learned potential PET-MAD chose each cell's endings and arrangement. Our DFT code then relaxed all but the semiconductor's middle in r²SCAN (PAW, 480 eV). A barrier joins r²SCAN's Fermi level to the bulk's HSE06 band edges through the electrostatic potential in that middle, with spin–orbit coupling in the valence edge. It is the named face's, and the interface energy is the mean of that face's and the opposite one's. The interface energy is against the bulk semiconductor and the strained contact, whose strain energy is the learned potential's, at the chemical potentials given, which are in the middle of any range that is left free, and against the pure element for any added atoms. That with no reservoir has each cell at the potentials that favour it least, of those that the two crystals allow with the difference between the two mixed elements held as given. A relaxation has settled once its forces are under 0.12 eV/Å and the next step promises under 0.03 eV, or once they are under 0.35 eV/Å and two steps have gained under 0.03 eV.", "check_against_measurements": {"summary": "This method failed its comparison with measurements on such contacts. Against published electron barriers of 13 contacts on GaN and AlN, it was 1.16 eV off (root mean square), though studies of n-type and p-type layers differ by more than that among themselves. Within one study, the difference between two contacts was 1.00 eV off, which is worse than the 0.42 eV of predicting none. AlGaN₂, BN, most compounds and interface energies are unchecked. That comparison came before the search was made to favour stoichiometric faces, and a rerun of most of its cases was still worse than predicting none. The calculated gaps of GaN and AlN are 3.15 and 5.61 eV, against a measured 3.43 (Liu et al., MRS Proceedings) and 6.02 (Physical Review B 82, 075208, 2010). So these values are this method's, and aren't known to be a real contact's.", "properties": {}}, "notes": ["across this face the ordered alloy is a stack of pure planes, and each face is tried with only three of its four endings, so which parent compound's layer the contact meets, and a surplus of up to a plane, needn't be a preference", "on this polar face the barrier is rough, as the potential's slope in the semiconductor's middle is followed in a straight line to the face", "every interface is clean and at 0 K; the search lets the outer 3 to 4 Å of each crystal mix, which for a reactive metal can take up most or all of the contact, as that may be only 11 Å thick", "the search is short and can miss the lowest arrangement, and the barriers have no image lowering or band bending", "the k-mesh is shifted to leave out the zone's centre, so states at a band's very edge aren't sampled; a negative barrier means that the Fermi level lies in the band, and its size is rough", "VASP supplied the band edges' small steps from the k-mesh to the true extrema, and the spin–orbit shift", "the two mixed elements' chemical potentials differ as the energies of formation of AlN and GaN do, or as nearly as the contact allows", "in choosing the cells, any more or less N than a stoichiometric face has was priced at whichever end of the semiconductor's range of chemical potentials favours it least", "AlGaN₂ is an ordered crystal, which stands for the alloy with equal parts", "the search could add or remove outer atoms, so the element that meets the contact needn't be the one that usually ends this face"], "caution": "Some of these results are doubtful; see the notes after them.", "electron_barrier_eV": 0.67, "hole_barrier_eV": 3.51, "hse06_band_gap_eV": 4.18, "interface_energy_J_per_m2": 0.68, "interface_energy_with_no_reservoir_J_per_m2": 1.76, "values_are": "means over the cells", "cells_without_a_result": 0, "barrier_standard_error_eV": 0.57, "barrier_standard_error_is": "from these cells' scatter", "chemical_potentials_against_the_elements_eV": {"Al": -2.6, "Ga": -0.65, "N": -0.65, "Y": -0.96, "B": -0.48}, "cells": [{"contact_face": "(0001)", "contact_strains_percent": [-4.7, -4.7], "area_angstrom2": 25.7, "formula": "Al12B19Ga12N26Y12", "electron_barrier_eV": 0.11, "hole_barrier_eV": 4.08, "interface_energy_J_per_m2": 0.61, "rough_electron_barrier_at_the_opposite_face_eV": 0.21, "k_mesh": [6, 6, 1], "largest_force_eV_per_angstrom": 0.113, "relaxation_settled": true, "thickest_mixed_layer_angstrom": 0.6, "contact_atoms": 31, "contact_atoms_over_3.6_angstrom_from_the_semiconductors": 22, "structure_from_the_learned_potential": {"lattice_angstrom": [[0.0, 5.448, 0.0], [-4.718, -2.724, 0.0], [1.293, 1.082, 35.388]], "species": ["B", "B", "B", "B", "B", "B", "Y", "Y", "Y", "N", "N", "N", "Ga", "Ga", "Ga", "N", "N", "N", "Al", "Al", "Al", "N", "N", "N", "Ga", "Ga", "Ga", "N", "N", "N", "Al", "Al", "Al", "N", "N", "N", "Ga", "Ga", "Ga", "N", "N", "N", "Al", "Al", "Al", "N", "N", "N", "Ga", "Ga", "Ga", "Al", "N", "N", "N", "Al", "Al", "B", "N", "N", "Y", "Y", "Y", "B", "B", "B", "B", "B", "B", "Y", "Y", "Y", "B", "B", "B", "B", "B", "B", "Y", "Y", "Y"], "cartesian_positions_angstrom": [[-3.143, 1.81, -14.312], [-4.715, -0.914, -14.312], [-1.57, 4.534, -14.312], [-1.571, 2.719, -14.311], [-3.143, -0.005, -14.311], [-4.716, 2.719, -14.311], [-4.716, 0.903, -12.43], [-1.571, 0.903, -12.43], [-3.143, 3.627, -12.429], [-0.0, -0.002, -10.631], [-1.573, 2.722, -10.631], [-3.146, -0.002, -10.631], [-1.572, 4.538, -9.83], [0.001, 1.814, -9.83], [-3.145, 1.814, -9.83], [-1.572, 4.539, -7.917], [-3.145, 1.815, -7.917], [0.0, 1.815, -7.917], [0.0, -0.001, -7.301], [-1.572, 2.724, -7.301], [-3.146, -0.0, -7.301], [-3.147, 0.001, -5.441], [-0.001, 0.001, -5.441], [-1.574, 2.725, -5.441], [-4.719, -0.907, -4.744], [-1.574, 4.541, -4.744], [-3.146, 1.817, -4.744], [-4.718, -0.908, -2.798], [-1.573, 4.54, -2.798], [-3.145, 1.816, -2.798], [-3.145, 0.0, -2.226], [0.0, 0.0, -2.226], [-1.573, 2.724, -2.226], [-3.145, 0.0, -0.334], [0.0, 0.0, -0.334], [-1.573, 2.724, -0.334], [-4.718, -0.908, 0.334], [-1.573, 4.54, 0.334], [-3.145, 1.816, 0.334], [-4.718, -0.908, 2.3], [-1.573, 4.54, 2.3], [-3.145, 1.816, 2.3], [-3.145, 0.0, 2.872], [0.0, 0.0, 2.872], [-1.573, 2.724, 2.872], [-3.129, -0.008, 4.77], [-0.011, 0.003, 4.802], [-1.579, 2.731, 4.801], [-4.702, -0.886, 5.393], [-1.58, 4.544, 5.419], [-3.156, 1.793, 5.393], [-3.301, 0.091, 8.267], [0.003, 1.882, 7.351], [-3.2, 1.781, 7.354], [-1.58, -0.902, 7.531], [-1.641, 2.587, 7.872], [-4.634, -2.593, 7.872], [-1.296, 4.381, 9.062], [-1.745, 3.125, 9.654], [-0.436, -0.047, 9.655], [-3.397, 2.0, 11.119], [-0.283, 1.944, 11.117], [-1.886, -0.726, 11.408], [-3.451, 0.178, 13.149], [-0.264, 3.787, 13.139], [-3.448, -1.666, 13.155], [-1.851, 1.099, 13.153], [-1.849, 2.87, 13.158], [-0.263, 0.169, 13.157], [-1.856, -0.741, 15.129], [-3.428, 1.983, 15.138], [-0.283, 1.983, 15.138], [-0.281, 3.8, 17.108], [-1.853, 1.076, 17.108], [-3.425, -1.648, 17.108], [-1.852, 2.891, 17.109], [-3.425, 0.166, 17.108], [-0.28, 0.166, 17.109], [-1.853, -0.74, 19.088], [-3.426, 1.984, 19.09], [-0.28, 1.985, 19.09]]}, "structure_relaxed_in_r2scan": {"lattice_angstrom": [[0.0, 5.448, 0.0], [-4.718, -2.724, 0.0], [1.271, 1.087, 35.475]], "species": ["B", "B", "B", "B", "B", "B", "Y", "Y", "Y", "N", "N", "N", "Ga", "Ga", "Ga", "N", "N", "N", "Al", "Al", "Al", "N", "N", "N", "Ga", "Ga", "Ga", "N", "N", "N", "Al", "Al", "Al", "N", "N", "N", "Ga", "Ga", "Ga", "N", "N", "N", "Al", "Al", "Al", "N", "N", "N", "Ga", "Ga", "Ga", "Al", "N", "N", "N", "Al", "Al", "B", "N", "N", "Y", "Y", "Y", "B", "B", "B", "B", "B", "B", "Y", "Y", "Y", "B", "B", "B", "B", "B", "B", "Y", "Y", "Y"], "cartesian_positions_angstrom": [[-3.16, 1.823, -14.339], [-4.733, -0.901, -14.338], [-1.587, 4.547, -14.339], [-1.587, 2.731, -14.348], [-3.16, 0.007, -14.348], [-4.732, 2.731, -14.348], [-4.734, 0.916, -12.491], [-1.588, 0.917, -12.491], [-3.163, 3.641, -12.49], [0.0, -0.001, -10.572], [-1.573, 2.723, -10.573], [-3.145, -0.001, -10.572], [-1.573, 4.539, -9.846], [-0.001, 1.815, -9.846], [-3.146, 1.815, -9.846], [-1.572, 4.539, -7.889], [-3.145, 1.815, -7.889], [0.0, 1.815, -7.89], [0.0, -0.001, -7.315], [-1.572, 2.723, -7.315], [-3.145, -0.001, -7.315], [-3.145, -0.0, -5.424], [0.0, -0.0, -5.424], [-1.572, 2.724, -5.424], [-4.718, -0.908, -4.759], [-1.572, 4.54, -4.759], [-3.145, 1.816, -4.759], [-4.718, -0.908, -2.798], [-1.573, 4.54, -2.798], [-3.145, 1.816, -2.798], [-3.145, 0.0, -2.226], [0.0, 0.0, -2.226], [-1.573, 2.724, -2.226], [-3.145, 0.0, -0.334], [0.0, 0.0, -0.334], [-1.573, 2.724, -0.334], [-4.718, -0.908, 0.334], [-1.573, 4.54, 0.334], [-3.145, 1.816, 0.334], [-4.718, -0.908, 2.3], [-1.573, 4.54, 2.3], [-3.145, 1.816, 2.3], [-3.145, 0.0, 2.872], [0.0, 0.0, 2.872], [-1.573, 2.724, 2.872], [-3.118, -0.015, 4.757], [-0.003, -0.008, 4.771], [-1.566, 2.732, 4.771], [-4.696, -0.899, 5.405], [-1.567, 4.538, 5.458], [-3.141, 1.794, 5.405], [-3.26, 0.069, 8.209], [0.023, 1.844, 7.334], [-3.156, 1.785, 7.334], [-1.542, -0.923, 7.486], [-1.598, 2.578, 7.916], [-4.603, -2.626, 7.916], [-1.328, 4.401, 9.11], [-1.728, 3.126, 9.666], [-0.424, -0.062, 9.666], [-3.438, 2.023, 11.242], [-0.322, 1.971, 11.241], [-1.917, -0.706, 11.452], [-3.488, 0.201, 13.187], [-0.313, 3.816, 13.2], [-3.483, -1.641, 13.197], [-1.89, 1.118, 13.197], [-1.88, 2.901, 13.203], [-0.304, 0.183, 13.203], [-1.894, -0.719, 15.181], [-3.462, 2.004, 15.189], [-0.318, 2.001, 15.189], [-0.332, 3.827, 17.162], [-1.902, 1.102, 17.161], [-3.475, -1.622, 17.161], [-1.875, 2.903, 17.162], [-3.448, 0.178, 17.16], [-0.303, 0.177, 17.162], [-1.89, -0.721, 19.142], [-3.461, 2.003, 19.141], [-0.316, 2.001, 19.141]]}}, {"contact_face": "(0001)", "contact_strains_percent": [-4.7, -4.7], "area_angstrom2": 60.0, "formula": "Al28B43Ga28N61Y26", "electron_barrier_eV": 1.24, "hole_barrier_eV": 2.94, "interface_energy_J_per_m2": 0.75, "rough_electron_barrier_at_the_opposite_face_eV": 0.48, "k_mesh": [4, 4, 1], "largest_force_eV_per_angstrom": 0.117, "relaxation_settled": true, "thickest_mixed_layer_angstrom": 0.8, "contact_atoms": 69, "contact_atoms_over_3.6_angstrom_from_the_semiconductors": 51, "structure_from_the_learned_potential": {"lattice_angstrom": [[-1.573, 8.172, 0.0], [-6.291, -5.448, 0.0], [-2.457, 0.864, 35.537]], "species": ["B", "B", "B", "B", "B", "B", "B", "B", "B", "B", "B", "B", "B", "B", "Y", "Y", "Y", "Y", "Y", "N", "N", "N", "N", "N", "N", "N", "Ga", "Ga", "Ga", "Ga", "Ga", "Ga", "Ga", "N", "N", "N", "N", "N", "N", "N", "Al", "Al", "Al", "Al", "Al", "Al", "Al", "N", "N", "N", "N", "N", "N", "N", "Ga", "Ga", "Ga", "Ga", "Ga", "Ga", "Ga", "N", "N", "N", "N", "N", "N", "N", "Al", "Al", "Al", "Al", "Al", "Al", "Al", "N", "N", "N", "N", "N", "N", "N", "Ga", "Ga", "Ga", "Ga", "Ga", "Ga", "Ga", "N", "N", "N", "N", "N", "N", "N", "Al", "Al", "Al", "Al", "Al", "Al", "Al", "N", "N", "N", "N", "N", "N", "N", "Ga", "Ga", "Ga", "Ga", "Ga", "Ga", "Ga", "Al", "Al", "Al", "N", "N", "N", "N", "N", "N", "N", "Al", "Al", "Al", "Al", "B", "Y", "N", "N", "N", "N", "N", "Y", "Y", "Y", "Y", "Y", "Y", "B", "B", "B", "B", "B", "B", "B", "B", "B", "B", "B", "B", "B", "B", "Y", "Y", "Y", "Y", "Y", "Y", "Y", "B", "B", "B", "B", "B", "B", "B", "B", "B", "B", "B", "B", "B", "B", "Y", "Y", "Y", "Y", "Y", "Y", "Y"], "cartesian_positions_angstrom": [[-3.148, -1.824, -14.658], [-4.897, -1.583, -14.43], [-4.055, 4.713, -14.431], [-2.065, -0.429, -14.43], [-2.235, 4.444, -14.37], [-6.037, -3.027, -14.365], [-2.745, 1.28, -14.367], [-5.575, 0.111, -14.339], [-5.181, 3.277, -14.337], [-1.833, 7.483, -14.336], [-1.576, 2.717, -14.319], [-4.48, 1.558, -14.311], [-1.127, 5.81, -14.31], [-5.412, -4.668, -14.312], [-6.295, 1.813, -12.469], [-3.385, 3.23, -12.458], [-1.112, 0.901, -12.459], [-6.519, -1.414, -12.459], [-3.144, -1.82, -12.267], [-1.574, 2.723, -10.702], [-4.737, -2.632, -10.653], [-3.057, -0.032, -10.654], [-3.217, 5.385, -10.653], [-6.323, 0.052, -10.568], [-7.803, 2.722, -10.569], [-4.751, 2.668, -10.568], [-6.24, -3.597, -9.869], [-1.63, 4.565, -9.868], [-3.14, 1.753, -9.868], [-4.714, -0.83, -9.855], [-4.788, 4.504, -9.854], [-1.508, -0.952, -9.854], [-6.292, 1.814, -9.702], [-6.288, -3.622, -7.934], [-1.583, 4.536, -7.933], [-3.137, 1.807, -7.933], [-4.734, 4.533, -7.921], [-4.715, -0.892, -7.921], [-1.559, -0.92, -7.92], [-6.29, 1.816, -7.823], [-1.572, 2.723, -7.324], [-4.719, -2.714, -7.314], [-3.154, 5.442, -7.313], [-3.136, -0.005, -7.313], [-6.297, -0.015, -7.29], [-4.702, 2.725, -7.29], [-0.009, 0.012, -7.29], [-4.72, -2.721, -5.444], [-6.296, -0.007, -5.428], [-3.144, -0.0, -5.444], [-4.711, 2.725, -5.428], [-0.006, 0.008, -5.428], [-1.574, 2.724, -5.45], [-3.148, 5.447, -5.444], [-6.292, -3.625, -4.748], [-1.579, 4.537, -4.748], [-4.717, -0.907, -4.749], [-6.292, 1.817, -4.751], [-1.575, -0.909, -4.748], [-3.14, 1.814, -4.748], [-4.72, 4.543, -4.748], [-6.291, -3.632, -2.798], [-1.573, 4.54, -2.798], [-4.718, -0.908, -2.798], [-6.291, 1.816, -2.798], [-1.573, -0.908, -2.798], [-3.145, 1.816, -2.798], [-4.718, 4.54, -2.798], [-4.718, -2.724, -2.226], [-6.291, 0.0, -2.226], [-3.145, 0.0, -2.226], [-4.718, 2.724, -2.226], [0.0, 0.0, -2.226], [-1.573, 2.724, -2.226], [-3.145, 5.448, -2.226], [-4.718, -2.724, -0.334], [-6.291, 0.0, -0.334], [-3.145, 0.0, -0.334], [-4.718, 2.724, -0.334], [0.0, 0.0, -0.334], [-1.573, 2.724, -0.334], [-3.145, 5.448, -0.334], [-6.291, -3.632, 0.334], [-1.573, 4.54, 0.334], [-4.718, -0.908, 0.334], [-6.291, 1.816, 0.334], [-1.573, -0.908, 0.334], [-3.145, 1.816, 0.334], [-4.718, 4.54, 0.334], [-6.291, -3.632, 2.3], [-1.573, 4.54, 2.3], [-4.718, -0.908, 2.3], [-6.291, 1.816, 2.3], [-1.573, -0.908, 2.3], [-3.145, 1.816, 2.3], [-4.718, 4.54, 2.3], [-4.718, -2.724, 2.872], [-6.291, 0.0, 2.872], [-3.145, 0.0, 2.872], [-4.718, 2.724, 2.872], [0.0, 0.0, 2.872], [-1.573, 2.724, 2.872], [-3.145, 5.448, 2.872], [-4.738, -2.754, 4.802], [-6.268, 0.012, 4.946], [-3.136, 0.007, 4.753], [-4.692, 2.74, 4.792], [-0.014, 0.033, 4.794], [-1.571, 2.693, 4.759], [-3.184, 5.451, 4.766], [-6.319, -3.61, 5.516], [-1.642, 4.492, 5.31], [-4.611, -0.964, 5.417], [-6.29, 1.91, 5.323], [-1.581, -0.901, 5.38], [-3.128, 1.798, 5.44], [-4.74, 4.54, 5.452], [-3.114, 5.432, 7.775], [-6.274, -0.042, 7.244], [-0.219, -0.018, 7.991], [-1.65, -0.954, 7.323], [-1.581, 4.548, 7.272], [-3.098, 1.798, 7.38], [-6.367, -3.637, 7.524], [-4.688, -0.924, 7.43], [-6.291, 1.843, 7.448], [-4.718, 4.536, 7.486], [-4.557, 2.735, 7.977], [-1.647, 2.822, 8.106], [-3.131, 0.01, 8.092], [-4.768, -2.729, 8.142], [-6.317, 1.851, 9.005], [-2.878, 5.001, 11.347], [-5.102, 2.136, 9.669], [-2.146, 3.478, 9.794], [-7.601, 1.804, 9.609], [-2.679, 0.075, 9.866], [-4.895, -2.714, 9.947], [-3.326, 1.895, 11.079], [-6.718, -2.377, 11.267], [-0.947, -0.058, 11.352], [-3.816, -1.245, 11.279], [-5.856, 3.8, 11.292], [-6.293, 0.737, 11.418], [-1.582, 1.644, 13.213], [-6.053, -4.068, 13.218], [-6.95, 2.408, 13.241], [-4.025, 3.566, 13.19], [-4.464, 0.474, 13.213], [-5.138, 2.144, 13.234], [-3.601, 6.697, 13.237], [-5.601, -0.98, 13.218], [-4.719, 5.254, 13.206], [-1.795, 6.428, 13.238], [-2.245, 3.314, 13.243], [-2.7, 0.218, 13.272], [-1.128, 4.729, 13.232], [-4.936, -2.659, 13.288], [-3.811, -1.223, 15.219], [-0.889, -0.052, 15.215], [-3.365, 1.895, 15.225], [-5.829, 3.831, 15.213], [-6.738, -2.389, 15.219], [-2.917, 5.005, 15.218], [-6.283, 0.721, 15.215], [-5.606, -0.964, 17.192], [-2.681, 0.207, 17.19], [-5.155, 2.156, 17.194], [-6.052, -4.082, 17.188], [-2.242, 3.318, 17.194], [-4.704, 5.257, 17.191], [-1.792, 6.432, 17.19], [-4.931, -2.65, 17.196], [-3.577, 6.689, 17.188], [-4.484, 0.467, 17.195], [-6.958, 2.416, 17.189], [-1.568, 1.626, 17.188], [-4.034, 3.578, 17.194], [-1.115, 4.745, 17.197], [-3.777, -1.216, 19.137], [-0.889, -0.052, 19.206], [-3.375, 1.891, 19.198], [-5.826, 3.854, 19.198], [-6.744, -2.418, 19.138], [-2.901, 4.995, 19.199], [-6.3, 0.752, 19.139]]}, "structure_relaxed_in_r2scan": {"lattice_angstrom": [[-1.573, 8.172, 0.0], [-6.291, -5.448, 0.0], [-2.552, 0.902, 35.502]], "species": ["B", "B", "B", "B", "B", "B", "B", "B", "B", "B", "B", "B", "B", "B", "Y", "Y", "Y", "Y", "Y", "N", "N", "N", "N", "N", "N", "N", "Ga", "Ga", "Ga", "Ga", "Ga", "Ga", "Ga", "N", "N", "N", "N", "N", "N", "N", "Al", "Al", "Al", "Al", "Al", "Al", "Al", "N", "N", "N", "N", "N", "N", "N", "Ga", "Ga", "Ga", "Ga", "Ga", "Ga", "Ga", "N", "N", "N", "N", "N", "N", "N", "Al", "Al", "Al", "Al", "Al", "Al", "Al", "N", "N", "N", "N", "N", "N", "N", "Ga", "Ga", "Ga", "Ga", "Ga", "Ga", "Ga", "N", "N", "N", "N", "N", "N", "N", "Al", "Al", "Al", "Al", "Al", "Al", "Al", "N", "N", "N", "N", "N", "N", "N", "Ga", "Ga", "Ga", "Ga", "Ga", "Ga", "Ga", "Al", "Al", "Al", "N", "N", "N", "N", "N", "N", "N", "Al", "Al", "Al", "Al", "B", "Y", "N", "N", "N", "N", "N", "Y", "Y", "Y", "Y", "Y", "Y", "B", "B", "B", "B", "B", "B", "B", "B", "B", "B", "B", "B", "B", "B", "Y", "Y", "Y", "Y", "Y", "Y", "Y", "B", "B", "B", "B", "B", "B", "B", "B", "B", "B", "B", "B", "B", "B", "Y", "Y", "Y", "Y", "Y", "Y", "Y"], "cartesian_positions_angstrom": [[-3.148, -1.827, -14.673], [-4.897, -1.588, -14.417], [-4.054, 4.714, -14.421], [-2.064, -0.419, -14.426], [-2.226, 4.447, -14.351], [-6.033, -3.03, -14.336], [-2.738, 1.284, -14.358], [-5.56, 0.115, -14.329], [-5.181, 3.273, -14.339], [-1.825, 7.481, -14.33], [-1.579, 2.719, -14.287], [-4.477, 1.562, -14.336], [-1.131, 5.807, -14.314], [-5.418, -4.669, -14.323], [-6.288, 1.808, -12.498], [-3.388, 3.207, -12.496], [-1.082, 0.918, -12.497], [-6.56, -1.388, -12.508], [-3.161, -1.804, -12.307], [-1.578, 2.724, -10.662], [-4.729, -2.632, -10.604], [-3.064, -0.036, -10.604], [-3.223, 5.393, -10.611], [-6.327, 0.048, -10.537], [-7.806, 2.728, -10.543], [-4.746, 2.67, -10.541], [-6.247, -3.592, -9.879], [-1.632, 4.561, -9.877], [-3.138, 1.758, -9.876], [-4.718, -0.835, -9.86], [-4.785, 4.508, -9.862], [-1.514, -0.949, -9.864], [-6.294, 1.816, -9.719], [-6.291, -3.622, -7.913], [-1.585, 4.536, -7.912], [-3.139, 1.809, -7.911], [-4.735, 4.534, -7.895], [-4.717, -0.892, -7.894], [-1.561, -0.919, -7.896], [-6.292, 1.816, -7.817], [-1.574, 2.724, -7.33], [-4.721, -2.714, -7.322], [-3.155, 5.442, -7.321], [-3.137, -0.004, -7.322], [-6.299, -0.013, -7.302], [-4.705, 2.725, -7.302], [-0.01, 0.012, -7.302], [-4.72, -2.722, -5.43], [-6.296, -0.006, -5.417], [-3.144, -0.001, -5.43], [-4.711, 2.723, -5.417], [-0.004, 0.007, -5.418], [-1.573, 2.724, -5.436], [-3.148, 5.446, -5.43], [-6.292, -3.626, -4.755], [-1.578, 4.536, -4.755], [-4.717, -0.908, -4.756], [-6.292, 1.816, -4.758], [-1.574, -0.91, -4.756], [-3.141, 1.813, -4.755], [-4.72, 4.541, -4.756], [-6.291, -3.632, -2.798], [-1.573, 4.54, -2.798], [-4.718, -0.908, -2.798], [-6.291, 1.816, -2.798], [-1.573, -0.908, -2.798], [-3.145, 1.816, -2.798], [-4.718, 4.54, -2.798], [-4.718, -2.724, -2.226], [-6.291, 0.0, -2.226], [-3.145, 0.0, -2.226], [-4.718, 2.724, -2.226], [0.0, 0.0, -2.226], [-1.573, 2.724, -2.226], [-3.145, 5.448, -2.226], [-4.718, -2.724, -0.334], [-6.291, 0.0, -0.334], [-3.145, 0.0, -0.334], [-4.718, 2.724, -0.334], [0.0, 0.0, -0.334], [-1.573, 2.724, -0.334], [-3.145, 5.448, -0.334], [-6.291, -3.632, 0.334], [-1.573, 4.54, 0.334], [-4.718, -0.908, 0.334], [-6.291, 1.816, 0.334], [-1.573, -0.908, 0.334], [-3.145, 1.816, 0.334], [-4.718, 4.54, 0.334], [-6.291, -3.632, 2.3], [-1.573, 4.54, 2.3], [-4.718, -0.908, 2.3], [-6.291, 1.816, 2.3], [-1.573, -0.908, 2.3], [-3.145, 1.816, 2.3], [-4.718, 4.54, 2.3], [-4.718, -2.724, 2.872], [-6.291, 0.0, 2.872], [-3.145, 0.0, 2.872], [-4.718, 2.724, 2.872], [0.0, 0.0, 2.872], [-1.573, 2.724, 2.872], [-3.145, 5.448, 2.872], [-4.725, -2.721, 4.782], [-6.252, 0.019, 4.756], [-3.139, 0.006, 4.752], [-4.711, 2.729, 4.775], [0.011, 0.017, 4.782], [-1.559, 2.72, 4.745], [-3.147, 5.449, 4.764], [-6.301, -3.611, 5.493], [-1.534, 4.542, 5.354], [-4.69, -0.903, 5.465], [-6.283, 1.823, 5.433], [-1.574, -0.893, 5.406], [-3.122, 1.816, 5.434], [-4.731, 4.543, 5.432], [-3.076, 5.433, 7.731], [-6.245, -0.094, 8.007], [-0.102, 0.049, 7.983], [-1.579, -0.922, 7.363], [-1.51, 4.584, 7.271], [-3.098, 1.822, 7.363], [-6.346, -3.583, 7.478], [-4.661, -0.906, 7.414], [-6.278, 1.891, 7.419], [-4.689, 4.563, 7.434], [-4.592, 2.755, 7.958], [-1.65, 2.849, 8.065], [-3.103, 0.024, 8.086], [-4.725, -2.706, 8.099], [-6.278, 1.735, 9.096], [-2.981, 5.019, 11.345], [-5.044, 2.278, 9.684], [-2.158, 3.555, 9.747], [-7.519, 2.206, 9.71], [-2.763, 0.102, 9.883], [-4.854, -2.658, 9.908], [-3.36, 1.957, 11.041], [-6.76, -2.329, 11.196], [-1.041, -0.046, 11.334], [-3.918, -1.188, 11.253], [-5.989, 3.786, 11.169], [-6.397, 0.757, 11.36], [-1.663, 1.68, 13.214], [-6.143, -4.038, 13.196], [-7.046, 2.442, 13.241], [-4.134, 3.6, 13.171], [-4.571, 0.508, 13.221], [-5.238, 2.181, 13.215], [-3.71, 6.729, 13.227], [-5.688, -0.938, 13.209], [-4.816, 5.296, 13.205], [-1.884, 6.462, 13.193], [-2.317, 3.344, 13.217], [-2.793, 0.258, 13.278], [-1.215, 4.759, 13.196], [-5.028, -2.628, 13.27], [-3.906, -1.182, 15.194], [-0.973, -0.011, 15.184], [-3.458, 1.94, 15.2], [-5.911, 3.862, 15.197], [-6.826, -2.358, 15.185], [-3.012, 5.048, 15.179], [-6.375, 0.748, 15.18], [-5.694, -0.92, 17.182], [-2.765, 0.249, 17.172], [-5.24, 2.197, 17.183], [-6.14, -4.042, 17.165], [-2.328, 3.362, 17.172], [-4.784, 5.302, 17.169], [-1.879, 6.472, 17.157], [-5.026, -2.612, 17.184], [-3.674, 6.73, 17.159], [-4.578, 0.51, 17.177], [-7.056, 2.455, 17.174], [-1.664, 1.663, 17.162], [-4.128, 3.622, 17.168], [-1.217, 4.787, 17.168], [-3.864, -1.177, 19.113], [-0.976, -0.018, 19.184], [-3.458, 1.939, 19.163], [-5.92, 3.893, 19.154], [-6.838, -2.38, 19.101], [-2.998, 5.036, 19.178], [-6.393, 0.786, 19.103]]}}], "notes_on_the_results": {"notes": ["in cell 2 the two interfaces together hold much more N than the semiconductor's formula gives, as the search could add and remove atoms; a real contact with less N to draw on could have another barrier", "at electron barriers under 0.21 eV the Fermi level is inside r²SCAN's own conduction band, whose electrons may hold the barrier up", "the search could add or remove atoms at the chemical potentials given, as if from a reservoir, and the interface energy includes what that gained; had the two crystals been their only source, with pure elements left over or the alloy's proportions shifted, the same cells would give 1.76 J/m², or less if those elements reacted in turn"]}, "run_times": ["structure search with the learned potential PET-MAD, 2 runs (81 to 186 atoms): 394 to 645 s each on 16 vCPUs (AMD EPYC, Intel Xeon).", "r²SCAN relaxation in our DFT code, 2 runs (81 to 186 atoms): 75 to 292 s each on 16 vCPUs (AMD EPYC).", "r²SCAN single point in our DFT code (81 atoms): 112 s on 16 vCPUs (AMD EPYC).", "r²SCAN single point in our DFT code (186 atoms): 201 s on 16 vCPUs (AMD EPYC)."]}